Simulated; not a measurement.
{"formula": "K2HfBr2Cl4", "space_group": "C2/m", "property": "band gap under pressure", "method": {"name": "r²SCAN+rVV10, from cells of slightly less and more volume with the shape and atoms relaxed, at 0 K", "program": "dft", "known_error": "In our tests of r²SCAN on nine mostly stiff crystals without moments, the gap's dE/d ln V was on average 1.0 eV from the measured one and its dE/dP 7 meV per GPa, though a soft crystal's error per GPa can be many times that."}, "notes": ["The slopes leave out spin–orbit coupling, which can change them.", "The remaining notes are on the crystal's structure and ground state.", "The gap of a halide in r²SCAN+rVV10 is typically 25 to 35% too narrow, by our tests.", "With spin–orbit coupling a gap in r²SCAN+rVV10 is usually too narrow, so it needn't be nearer the real one than the gap without."], "values": {"gap_slope_with_pressure_meV_per_GPa": -88.5, "gap_slope_with_log_volume_eV": 1.42, "least_direct_gap_slope_with_log_volume_eV": 1.44, "hydrostatic_bulk_modulus_GPa": 16.0}, "structure": {"cell": {"a": 12.504, "b": 7.031, "c": 7.184, "beta": 124.89}, "sites": [["K", "4i", 0.2472, 0, 0.7728], ["Hf", "2a", 0, 0, 0], ["Br", "4i", 0.2503, 0, 0.3182], ["Cl", "8j", 0.0339, 0.2445, 0.7965]], "relaxed_in": "r²SCAN+rVV10", "starting_structure": "a calculated one, made by putting other elements into a structure from the Materials Project or the Crystallography Open Database and relaxing it with the learned potential PET-OMat"}, "ground_state": {"method": "r²SCAN+rVV10", "program": "dft", "energy_above_hull_meV_per_atom": 6, "band_gap_eV": 4.2, "band_gap_with_spin_orbit_eV": 4.03, "magnetic_order": "none"}, "notes_on_the_results": {"notes": ["With 2% less and more volume (steps of 0.02 in ln V), and the shape and atoms relaxed, the pressure changes by +0.34 and −0.29 GPa, which is a bulk modulus of 16.0 GPa. Each 1% of volume changes a by 0.21%, b by 0.31% and c by 0.45%, and the angles too.", "The r²SCAN+rVV10 gap changes by −28 meV when squeezed and by +29 meV when stretched, so dE/d ln V is 1.42 eV and dE/dP is −88.5 meV per GPa.", "The least direct gap changes by −28 meV when squeezed and by +30 meV when stretched, so its dE/d ln V is 1.44 eV and its dE/dP is −89.9 meV per GPa."]}, "run_times": {"this_property": ["r²SCAN+rVV10 relaxation in a fixed cell, 9 runs (9 atoms, 144 k-points): from 6 s (1 step) to 28 s (3 steps) on 16 vCPUs (Intel Xeon), summing to 2.3 min.", "r²SCAN+rVV10 single point with band energies, 2 runs (9 atoms, 48 k-points, bands at 53 k-points): 15 to 17 s each on 16 vCPUs (Intel Xeon).", "r²SCAN+rVV10 single point with band energies (9 atoms, 48 k-points, bands at 27 k-points): 12 s on 4 vCPUs (Intel Xeon).", "Together these used 46 vCPU-minutes."]}}